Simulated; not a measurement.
{"property": "formation energy and charge levels of a defect in a 2D semiconductor or insulator", "host": "monolayer MoS₂ (2H)", "formula": "MoS2", "defect": "Mo on a site of S beside a vacancy on a site of S in the same plane of atoms", "symbol": "Mo_S–v_S", "series": ["Atoms on a site of S, beside a vacancy on a site of S in the same plane of atoms, in monolayer MoS₂, with what is put in changing", "Monolayers with Mo on the site of an anion beside a vacancy on the site of an anion in the same plane of atoms, with the host changing"], "method": "Plane-wave PAW DFT in our DFT code, on a free-standing monolayer that repeats only in its plane, with no symmetry and no vibrations. r²SCAN+rVV10 made 114 rough relaxations in a cell of 48 sites at one k-point, from different sites, remade bonds, random moves and net spins, and from the lowest neutral shapes among 120 relaxations in the learned potential PET-MAD and in another. r²SCAN+rVV10 relaxed the lowest few at each charge in the main cell of 108 sites at Γ, and HSE06, which has no dispersion here, relaxed the lowest few of those, and each charge's shape at the next. r²SCAN+rVV10 also tried HSE06's lowest. rev-vdW-DF2 relaxed only r²SCAN+rVV10's lowest, or failing that HSE06's. Each of these three functionals has its own lattice, which is held. Forces were brought under 0.025 eV/Å. The charges from −2 to +2 were tried. The screened hybrid is a single point on HSE06's structure. It is r²SCAN with a share of exact exchange that follows the sheet's calculated screening, from 6% at short range to 100% at long range. Spin–orbit coupling is only in the values that name it, which are single points with any moment along the normal. Each listed charge's lowest state in the main cell was tested by our DFT code's search for lower electronic states. A charged cell is corrected to a lone defect by our own form of the dielectric-slab correction (after Komsa and others, Phys. Rev. X 4, 031044), with r²SCAN+rVV10's static polarisabilities and the far atoms' potentials. The large cell has 243 sites.", "lab_check_and_known_error": "This kind missed its lab check for levels, sites and ionisation energies, and passed it for the type of doping. The levels were measured by tunnelling in Mo and W dichalcogenides on substrates, while these sheets are free, and are themselves uncertain by 0.1 to 0.35 eV. With spin–orbit shifts added, HSE06's one-electron levels missed 21 measured depths by 0.30 eV on average (14% of the gap, against a mark of 10%), mostly by being shallower, and ordered 87% of clearly different pairs rightly. Its charge transition levels missed 12 by 0.29 eV (15%), the screened hybrid's by 0.27 (14%), and both ordered only 55% rightly. HSE06 had the measured type of doping in 24 of 26 cases, and the site, shape or spin in 10 of 14, some of them measured on thicker crystals, and two hosts' ionisation energies missed by 3% on average. Before doubtful measurements were set aside those were 25 of 29, 10 of 15 and, for three hosts, 6%. No formation energy was checked against a measurement. In r²SCAN+rVV10, and mostly in Mo and W dichalcogenides, a cell about twice as large moved formation energies and levels by 0.02 eV on average (under 1% of the mean energy or gap), though a shallow carrier's can move by 0.2. In that functional VASP repeated 49 formation energies to 0.02 eV on average (0.7% of their mean size), and 99 levels to under 0.01 eV (0.3% of the gap). In 59 cases from across this kind, a search with three times the starts found an HSE06 state that was over 0.1 eV lower (4% of a typical gap) at 10 of 195 charges, by up to 0.85 eV, though at none in a Mo or W dichalcogenide.", "definitions": "A defect counts as named while its guests stay near their sites and no other atom leaves its own by most of a bond. Other defects of the same atoms, such as swaps, weren't searched in full. Charge transition levels are thermodynamic, between the lowest shapes and spins found at each charge, and include the weakly screened energy of charging a sheet in vacuum. Of the band gaps, only the screened hybrid's and G₀W₀'s have that energy too, so a level just beyond another method's edge (a negative depth) can be inside a free sheet's gap. The screened hybrid's depths can be a few tenths of an eV too large, as its gap is mostly wider than G₀W₀'s and lacks spin–orbit coupling. A substrate or a dielectric would narrow the gap, and make donors and acceptors shallower. A carrier spreads over the cell if its mean weight on the outer half of the atoms is over 60% of that on all. A charge that is only such a carrier isn't counted, and a method that doesn't hold a charge has no value for its levels. A defect that is positive at mid-gap acts as a donor, and one that is negative as an acceptor, while a neutral one may still be a deep trap. There two charges are given where a level lies within 0.1 eV, and a neutral defect's spread carrier counts as given up. The screening length is 2π times the in-plane polarisability. One-electron levels are Kohn–Sham eigenvalues above that method's valence band, aligned by the far atoms with no charge correction. They're among the ten bands on either side of the last filled one, less those that spread over the cell. Without spin or spin–orbit coupling each holds two electrons. HSE06's solid reservoirs have r²SCAN+rVV10's cells, which are scaled to its own minimum unless they hold layers, chains or molecules. In a limit that is rich in one of the host's elements, the monolayer sets the other's, and no further compound is considered. A method in which the monolayer is unstable against its elements has no such limits. Heights count from the bent sheet, and nearest atoms are in Å from the defect's middle, with z along the normal. Moments are Hirshfeld's. A small v is a vacancy.", "notes": ["Mo_S–v_S(0) has another spin within 0.05 eV in HSE06, so its spin is undecided.", "Mo_S–v_S(-1) has opposed moments in HSE06, which favours them, so it may be a broken-symmetry stand-in for the true spin state. Its largest moment is 1.6 μB there, and 1.0 in r²SCAN+rVV10.", "In HSE06 the level to the charge +2 lies well inside the valence band, and isn't listed.", "In HSE06 the level to the charge -2 lies well inside the conduction band, and isn't listed."], "host_values": {"lattice_constants_Å": {"HSE06": [3.15], "r²SCAN+rVV10": [3.172], "rev-vdW-DF2": [3.17]}, "bonds_in_HSE06_Å": {"Mo–S": [2.39]}, "band_gap_eV": {"HSE06": 2.22, "screened hybrid": 2.75, "r²SCAN+rVV10": 1.77, "rev-vdW-DF2": 1.73, "r²SCAN+rVV10 with spin–orbit coupling": 1.73, "G₀W₀ from r²SCAN, on HSE06's structure": 2.49}, "valence_band_from_the_vacuum_eV": {"HSE06": -6.38, "screened hybrid": -6.66, "r²SCAN+rVV10": -6.16, "rev-vdW-DF2": -6.16, "r²SCAN+rVV10 with spin–orbit coupling": -6.12}, "static_screening_length_in_r²SCAN+rVV10_Å": 42.2, "formation_energy_eV_per_formula_unit": {"HSE06": -2.92, "r²SCAN+rVV10": -2.78, "rev-vdW-DF2": -2.68}}, "formation_energy_when_neutral_eV": {"from bcc Mo and α-S": {"HSE06": 7.49, "r²SCAN+rVV10": 7.7, "rev-vdW-DF2": 7.57, "r²SCAN+rVV10 in the large cell": 7.66}, "Mo-rich": {"HSE06": 4.57, "r²SCAN+rVV10": 4.93, "rev-vdW-DF2": 4.9}, "S-rich": {"HSE06": 10.41, "r²SCAN+rVV10": 10.48, "rev-vdW-DF2": 10.25}}, "energy_to_part_it_into_its_two_neutral_defects_eV": {"HSE06": 0.4, "r²SCAN+rVV10": 0.52, "rev-vdW-DF2": 0.61}, "charge_with_the_Fermi_level_at_mid_gap": {"HSE06": "0", "screened hybrid": "0", "r²SCAN+rVV10": "0", "rev-vdW-DF2": "0"}, "charges_stable_within_the_gap": {"HSE06": [1, 0, -1], "screened hybrid": [1, 0, -1]}, "charge_transition_levels": [{"transition": "(+1/0)", "from_the_vacuum_eV": {"HSE06": -5.89, "screened hybrid": -5.87, "r²SCAN+rVV10": -5.83, "rev-vdW-DF2": -5.79, "r²SCAN+rVV10 with spin–orbit coupling": -5.83, "r²SCAN+rVV10 in the large cell": -5.83}, "above_the_valence_band_eV": {"HSE06": 0.48, "screened hybrid": 0.79, "r²SCAN+rVV10": 0.33, "rev-vdW-DF2": 0.37, "r²SCAN+rVV10 with spin–orbit coupling": 0.29, "r²SCAN+rVV10 in the large cell": 0.33}, "below_the_conduction_band_eV": {"HSE06": 1.74, "screened hybrid": 1.96, "r²SCAN+rVV10": 1.44, "rev-vdW-DF2": 1.35, "r²SCAN+rVV10 with spin–orbit coupling": 1.44, "r²SCAN+rVV10 in the large cell": 1.44}}, {"transition": "(0/-1)", "from_the_vacuum_eV": {"HSE06": -4.7, "screened hybrid": -4.7, "r²SCAN+rVV10": -4.74, "rev-vdW-DF2": -4.87, "r²SCAN+rVV10 with spin–orbit coupling": -4.74, "r²SCAN+rVV10 in the large cell": -4.75}, "above_the_valence_band_eV": {"HSE06": 1.67, "screened hybrid": 1.96, "r²SCAN+rVV10": 1.42, "rev-vdW-DF2": 1.29, "r²SCAN+rVV10 with spin–orbit coupling": 1.38, "r²SCAN+rVV10 in the large cell": 1.41}, "below_the_conduction_band_eV": {"HSE06": 0.55, "screened hybrid": 0.79, "r²SCAN+rVV10": 0.35, "rev-vdW-DF2": 0.44, "r²SCAN+rVV10 with spin–orbit coupling": 0.35, "r²SCAN+rVV10 in the large cell": 0.36}}], "agreement_of_the_methods": "HSE06, r²SCAN+rVV10 and rev-vdW-DF2 agree on the sign of the formation energy from the elements, and span 0.21 eV, or 3% of the largest. HSE06, screened hybrid, r²SCAN+rVV10 and rev-vdW-DF2 agree on its charge at mid-gap. From the vacuum, the 4 functionals' (+1/0) levels span 0.10 eV, or 5% of HSE06's gap. From the vacuum, the 4 functionals' (0/-1) levels span 0.17 eV, or 8% of HSE06's gap.", "states": [{"charge": 1, "method": "HSE06", "net_spin_μB": 1, "structure": "One Mo lies 0.16 Å outwards and 0.64 Å sideways from a site of S, with 4 Mo at 2.40, 2.57, 2.86 and 3.47 Å and 2 S at 2.47 and 2.63 Å. A site of S is empty, and around it Mo–Mo is 3.04 (×2) and 3.15 Å, against 3.15 Å in the perfect sheet. The two sites are 3.15 Å apart, in one plane of atoms. The sheet bends by 0.2 Å across the cell.", "largest_moments_μB": ["Mo 0.72", "Mo 0.22", "Mo -0.21", "Mo 0.18", "Mo -0.10", "Mo 0.08", "Mo -0.06"], "Bader_charges_e": ["Mo +0.58"], "one_electron_levels_in_the_gap_eV": {"HSE06": ["0.21: up, filled, 72% on Mo, 28% on S", "1.20: up, empty, 78% on Mo, 22% on S", "1.63: up, empty, 73% on Mo, 27% on S", "1.83: up, empty, 76% on Mo, 24% on S", "2.02: up, empty, 78% on Mo, 22% on S", "1.21: down, empty, 73% on Mo, 27% on S", "1.58: down, empty, 75% on Mo, 25% on S", "1.94: down, empty, 76% on Mo, 24% on S", "2.02: down, empty, 76% on Mo, 24% on S"], "r²SCAN+rVV10 with spin–orbit coupling": ["0.22: filled", "0.74 (×2): empty", "0.97: empty", "1.12: empty", "1.27: empty", "1.31: empty", "1.43 (×2): empty", "1.63 (×2): empty", "1.73: empty"]}, "charge_correction_eV": 0.83, "nearest_atoms": ["Mo 0.65 -1.07 1.53", "Mo -0.61 -0.72 -0.47", "Mo 0.92 -3.36 -0.17", "Mo 0.83 1.93 -0.20", "S 2.17 0.88 1.48", "Mo -2.20 1.98 -0.20", "Mo 2.44 -0.76 -0.29", "S -1.93 -1.54 1.36", "S 0.84 3.68 1.44", "S -0.60 -4.26 1.45", "S -3.67 1.08 1.43", "S 3.94 -1.66 1.38", "S 2.45 -4.28 1.43", "S -2.19 3.72 1.43", "S -0.67 1.17 -1.85", "S 0.96 -1.70 -1.92"], "next_states_found": [{"higher_by_eV": {"HSE06": 0.28}, "net_spin_μB": 3, "structure": "One Mo lies 0.33 Å outwards and 0.86 Å sideways from a site of S, with 4 Mo at 2.46, 2.72, 3.16 and 3.42 Å and 2 S at 2.48 and 2.59 Å. A site of S is empty, and around it Mo–Mo is 3.02 (×2) and 3.09 Å, against 3.15 Å in the perfect sheet. The two sites are 3.15 Å apart, in one plane of atoms. The sheet bends by 0.2 Å across the cell. Its moments are opposed (a broken-symmetry state), so this isn't a true gap between multiplets."}]}, {"charge": 0, "method": "HSE06", "net_spin_μB": 2, "structure": "One Mo lies 0.23 Å outwards and 0.57 Å sideways from a site of S, with 4 Mo at 2.44, 2.61, 2.88 and 3.57 Å and 2 S at 2.51 and 2.64 Å. A site of S is empty, and around it Mo–Mo is 3.00, 3.04 and 3.13 Å, against 3.15 Å in the perfect sheet. The two sites are 3.15 Å apart, in one plane of atoms. The sheet bends by 0.2 Å across the cell.", "largest_moments_μB": ["Mo 1.61", "Mo 0.50", "Mo -0.26", "Mo -0.12", "Mo -0.12", "Mo 0.08", "Mo 0.07"], "Bader_charges_e": ["Mo +0.57"], "one_electron_levels_in_the_gap_eV": {"HSE06": ["0.32: up, filled, 75% on Mo, 25% on S", "0.48: up, filled, 77% on Mo, 23% on S", "1.77: up, empty, 75% on Mo, 25% on S", "1.87: up, empty, 75% on Mo, 25% on S", "2.17: up, empty, 76% on Mo, 24% on S", "0.16: down, filled, 75% on Mo, 25% on S", "1.64: down, empty, 73% on Mo, 27% on S", "1.91: down, empty, 71% on Mo, 29% on S"], "r²SCAN+rVV10 with spin–orbit coupling": ["0.12: filled", "0.39: filled", "0.55: filled", "1.10: empty", "1.27: empty", "1.37 (×2): empty", "1.63: empty", "1.67: empty"]}, "nearest_atoms": ["Mo 0.67 -1.10 1.60", "Mo -0.61 -0.66 -0.44", "Mo 0.91 -3.36 -0.17", "Mo 0.83 1.96 -0.22", "S 2.15 0.92 1.44", "Mo -2.21 2.02 -0.24", "Mo 2.41 -0.70 -0.31", "S -1.93 -1.51 1.38", "S 3.89 -1.62 1.37", "S -3.66 1.12 1.42", "S 0.82 3.71 1.41", "S -0.60 -4.25 1.45", "S 2.44 -4.26 1.43", "S -2.20 3.75 1.40", "S -0.68 1.19 -1.88", "S 0.92 -1.66 -1.89"], "next_states_found": [{"higher_by_eV": {"HSE06": 0.02}, "net_spin_μB": 0, "structure": "One Mo lies 0.15 Å outwards and 0.69 Å sideways from a site of S, with 4 Mo at 2.36, 2.58, 2.91 and 3.43 Å and 2 S at 2.45 and 2.61 Å. A site of S is empty, and around it Mo–Mo is 3.04 (×2) and 3.20 Å, against 3.15 Å in the perfect sheet. The two sites are 3.15 Å apart, in one plane of atoms. The sheet bends by 0.2 Å across the cell. Its moments are opposed (a broken-symmetry state), so this isn't a true gap between multiplets."}, {"higher_by_eV": {"HSE06": 0.35}, "net_spin_μB": 4, "structure": "One S lies 0.19 Å beyond the sheet's outer plane of atoms, in a hollow, with 4 Mo at 2.32, 2.39 and 2.53 (×2) Å. One Mo lies 0.40 Å outwards and 0.45 Å sideways from a site of S, with 5 S at 2.32, 2.64 (×2) and 3.08 (×2) Å and 3 Mo at 2.54 and 2.83 (×2) Å. A site of S is empty, and around it Mo–Mo is 2.99, 3.18 and 3.24 Å, against 3.15 Å in the perfect sheet. A site of S is empty, and around it Mo–Mo is 2.99, 3.18 and 3.24 Å, against 3.15 Å in the perfect sheet."}]}, {"charge": -1, "method": "HSE06", "net_spin_μB": 1, "structure": "One Mo lies 0.22 Å outwards and 0.60 Å sideways from a site of S, with 4 Mo at 2.42, 2.61, 2.91 and 3.56 Å and 2 S at 2.50 and 2.60 Å. A site of S is empty, and around it Mo–Mo is 3.00 (×2) and 3.18 Å, against 3.15 Å in the perfect sheet. The two sites are 3.15 Å apart, in one plane of atoms. The sheet bends by 0.2 Å across the cell.", "largest_moments_μB": ["Mo 1.64", "Mo -0.49", "Mo -0.47", "Mo 0.34", "Mo -0.20", "Mo -0.12", "Mo 0.11"], "Bader_charges_e": ["Mo +0.55"], "one_electron_levels_in_the_gap_eV": {"HSE06": ["0.16: up, filled, 76% on Mo, 24% on S", "0.58: up, filled, 76% on Mo, 24% on S", "0.91: up, filled, 79% on Mo, 21% on S", "2.02: up, empty, 73% on Mo, 27% on S", "0.08: down, filled, 72% on Mo, 28% on S", "0.34: down, filled, 75% on Mo, 25% on S", "0.86: down, filled, 72% on Mo, 28% on S", "2.15: down, empty, 75% on Mo, 25% on S"], "r²SCAN+rVV10 with spin–orbit coupling": ["0.05: filled", "0.22: filled", "0.29: filled", "0.71: filled", "0.91 (×2): filled", "1.54: empty", "1.57: empty", "1.68: empty"]}, "charge_correction_eV": 0.7, "nearest_atoms": ["Mo 0.66 -1.10 1.58", "Mo -0.57 -0.68 -0.46", "Mo 0.80 1.97 -0.22", "Mo 0.92 -3.40 -0.19", "S 2.14 0.91 1.44", "Mo 2.43 -0.73 -0.30", "Mo -2.19 2.05 -0.27", "S -1.89 -1.53 1.36", "S -3.63 1.13 1.41", "S 3.91 -1.63 1.38", "S 0.82 3.71 1.42", "S -0.58 -4.26 1.44", "S 2.45 -4.27 1.43", "S -2.18 3.75 1.40", "S -0.67 1.19 -1.90", "S 0.96 -1.69 -1.90"], "next_states_found": [{"higher_by_eV": {"HSE06": 0.16}, "net_spin_μB": 3, "structure": "One Mo lies 0.32 Å outwards and 0.44 Å sideways from a site of S, with 3 Mo at 2.54, 2.69 and 2.87 Å and 2 S at 2.61 and 2.76 Å. A site of S is empty, and around it Mo–Mo is 3.01, 3.04 and 3.10 Å, against 3.15 Å in the perfect sheet. The two sites are 3.15 Å apart, in one plane of atoms. The sheet bends by 0.2 Å across the cell. Its moments are opposed (a broken-symmetry state), so this isn't a true gap between multiplets."}, {"higher_by_eV": {"HSE06": 0.25}, "net_spin_μB": 5, "structure": "One S lies 0.19 Å beyond the sheet's outer plane of atoms, in a hollow, with 4 Mo at 2.33, 2.39, 2.44 and 2.69 Å. One Mo lies 0.44 Å outwards and 0.46 Å sideways from a site of S, with 4 S at 2.33, 2.62, 2.65 and 3.07 Å and 3 Mo at 2.63, 2.71 and 2.95 Å. A site of S is empty, and around it Mo–Mo is 3.03, 3.20 and 3.25 Å, against 3.15 Å in the perfect sheet. A site of S is empty, and around it Mo–Mo is 2.93, 3.15 and 3.17 Å, against 3.15 Å in the perfect sheet."}]}], "lowest_neutral_shapes_of_the_search": [{"method": "r²SCAN+rVV10, roughly, in the small cell", "above_the_lowest_eV": 0.0, "net_spin_μB": 2, "structure": "One Mo lies 0.21 Å outwards and 0.62 Å sideways from a site of S, with 4 Mo at 2.42, 2.61, 2.91 and 3.54 Å and 2 S at 2.50 and 2.66 Å. A site of S is empty, and around it Mo–Mo is 3.04, 3.08 and 3.17 Å, against 3.17 Å in the perfect sheet. The two sites are 3.16 Å apart, in one plane of atoms."}, {"method": "r²SCAN+rVV10, roughly, in the small cell", "above_the_lowest_eV": 0.36, "net_spin_μB": 2, "structure": "One S lies 0.23 Å beyond the sheet's outer plane of atoms, in a hollow, with 4 Mo at 2.34, 2.42 and 2.55 (×2) Å. One Mo lies 0.39 Å outwards and 0.46 Å sideways from a site of S, with 4 S at 2.34, 2.65, 2.67 and 3.08 Å and 3 Mo at 2.54, 2.81 and 2.84 Å. A site of S is empty, and around it Mo–Mo is 3.04, 3.22 and 3.28 Å, against 3.17 Å in the perfect sheet. A site of S is empty, and around it Mo–Mo is 3.00, 3.16 and 3.26 Å, against 3.17 Å in the perfect sheet."}, {"method": "r²SCAN+rVV10, roughly, in the small cell", "above_the_lowest_eV": 0.43, "net_spin_μB": 2, "structure": "One S lies 0.24 Å beyond the sheet's outer plane of atoms, in a hollow, with 4 Mo at 2.34, 2.44, 2.46 and 2.76 Å. One Mo lies 0.30 Å outwards and 0.63 Å sideways from a site of S, with 3 S at 2.34, 2.44 and 2.62 Å and 4 Mo at 2.52, 2.60, 2.97 and 3.53 Å. A site of S is empty, and around it Mo–Mo is 3.12, 3.18 and 3.26 Å, against 3.17 Å in the perfect sheet. A site of S is empty, and around it Mo–Mo is 3.02, 3.08 and 3.28 Å, against 3.17 Å in the perfect sheet."}, {"method": "r²SCAN+rVV10, roughly, in the small cell", "above_the_lowest_eV": 1.14, "net_spin_μB": 0, "structure": "One Mo lies 0.39 Å inwards and 0.66 Å sideways from a site of S, with 4 Mo at 2.37, 2.49, 2.75 and 3.23 Å and 3 S at 2.44, 2.49 and 2.97 Å. A site of S is empty, and around it Mo–Mo is 2.75, 3.16 and 3.25 Å, against 3.17 Å in the perfect sheet. The two sites are 3.17 Å apart, in one plane of atoms. Of the host's atoms, these have drawn together: Mo–Mo from 3.17 to 2.75 Å."}], "run_times": ["r²SCAN+rVV10 single point in our DFT code (48 atoms): 16 s on 4 vCPUs (AMD EPYC).", "r²SCAN+rVV10 rough relaxations of the search, up to eight in turn, in our DFT code, 22 runs (47 atoms): 41 to 1,814 s each on 4 vCPUs (AMD EPYC, Intel Xeon).", "relaxations with a learned potential, and not DFT (47 atoms): 10 s on one shared H100.", "relaxations with the learned potential PET-MAD, and not DFT (47 atoms): 154 s on 16 vCPUs (AMD EPYC).", "r²SCAN+rVV10 single point in our DFT code, 7 runs (107 to 108 atoms): 25 to 67 s each on 16 vCPUs (AMD EPYC).", "r²SCAN+rVV10 relaxation in our DFT code, 21 runs (107 atoms): 40 to 309 s each on 16 vCPUs (AMD EPYC).", "HSE06 single point in our DFT code (108 atoms): 13 s on one H200.", "HSE06 relaxation in our DFT code, 18 runs (107 atoms): 11 to 34 s each on one H200.", "HSE06 relaxation in our DFT code (107 atoms): 32 s on one H100.", "HSE06 search for a lower electronic state in our DFT code, 5 runs (107 atoms): 31 to 40 s each on one H200.", "r²SCAN+rVV10 search for a lower electronic state in our DFT code, 8 runs (107 atoms): 124 to 1,789 s each on 16 vCPUs (AMD EPYC, Intel Xeon).", "screened hybrid single point in our DFT code (108 atoms): 22 s on one H200.", "screened hybrid single point with a search for a lower electronic state in our DFT code, 2 runs (107 atoms): 35 to 81 s each on one H100.", "rev-vdW-DF2 single point in our DFT code (108 atoms): 21 s on 16 vCPUs (AMD EPYC).", "rev-vdW-DF2 relaxation with a search for a lower electronic state in our DFT code, 5 runs (107 atoms): 46 to 532 s each on 16 vCPUs (AMD EPYC, Intel Xeon).", "r²SCAN+rVV10 spin–orbit single point in our DFT code (108 atoms): 10 s on one H200.", "r²SCAN+rVV10 spin–orbit single point with a search for a lower electronic state in our DFT code, 3 runs (107 atoms): 15 to 32 s each on one H200.", "r²SCAN+rVV10 single point in our DFT code (243 atoms): 14 s on one H200.", "r²SCAN+rVV10 relaxation in our DFT code, 3 runs (242 atoms): 22 to 31 s each on one H100.", "screened hybrid single point with a search for a lower electronic state in our DFT code, 3 runs (107 atoms): 73 to 88 s each on one H200.", "r²SCAN+rVV10 relaxation in our DFT code, 2 runs (242 atoms): 20 to 29 s each on one H200.", "r²SCAN+rVV10 spin–orbit single point with a search for a lower electronic state in our DFT code, 2 runs (107 atoms): 38 to 51 s each on one H100."]}